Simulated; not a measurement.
{"formula": "Ba5Bi2OSe", "space_group": "P4/mmm", "property": "Seebeck coefficient against doping and temperature", "of": {"carriers": "electrons"}, "method": {"name": "Boltzmann equation at a constant relaxation time, on HSE06's bands with spin–orbit coupling, as our own script fitted them to its levels and r²SCAN's", "program": "The DFT code and BoltzTraP2 26.3.1", "known_error": "In our tests on 16 doped crystals with gaps under 1 eV in r²SCAN, it missed 66 measured coefficients by 20 μV/K in the median, and nine in ten by under 70. Our checks add no k-points between the lines that a note describes, so a value can occasionally be off by several times what they show, above all where many bands cross near an edge, as in a supercell."}, "notes": ["The undoped values hang on the gap, and the coefficient above all on the assumption that electrons and holes have the same relaxation time. At 300 K they hold only for a perfect crystal, since a real one's defects can outnumber so few carriers.", "Each mass is that of one parabolic band with as many electrons and the same conductivity or Seebeck coefficient. Those are of the electrons alone, and count the undoped crystal's own among them.", "The values without an axis are for grains of all orientations side by side.", "While one sign of carrier conducts, the coefficient depends on how the relaxation time changes with energy, and not on its length. The second set of values has scattering in proportion to the density of states, which in doped crystals missed measurements by more, nearly always falling short, and sometimes had the wrong sign.", "Doping only moves the Fermi level in the static crystal's bands, which is crude at 10²¹ per cm³. Phonon drag and polarons are left out, and whether the crystal can be so doped or so heated isn't calculated.", "The remaining notes are on the crystal's structure and ground state.", "The ground state's two gaps alone don't show whether spin–orbit coupling has inverted the bands.", "Without spin–orbit coupling, the gap in r²SCAN+rVV10 of a compound of Pb, Bi or Po can be far wider than the real one, as it is in PbTe and Bi₂Te₃.", "With spin–orbit coupling a gap in r²SCAN+rVV10 is usually too narrow, unless the bands are inverted, so it needn't be nearer the real one than the gap without."], "caution": "Some of these results are doubtful; see the notes after them.", "values": {"net_doping_per_cm3": [1e+18, 1e+19, 1e+20, 1e+21], "seebeck_coefficient_microvolt_per_K": {"300 K": [-326, -150, -43, null], "600 K": [-386, -238, -99, -79], "900 K": [-44, -288, -165, -110]}, "seebeck_coefficient_with_scattering_by_density_of_states_microvolt_per_K": {"300 K": [-268, -98, -5, null], "600 K": [-315, -170, -25, 24], "900 K": [33, -192, -57, 28]}, "seebeck_coefficient_by_axis_microvolt_per_K": {"a": {"300 K": [-325, -149, -46, null], "600 K": [-382, -238, -99, -79], "900 K": [-26, -285, -162, -110]}, "c": {"300 K": [-339, -159, -6, null], "600 K": [-418, -234, -95, -84], "900 K": [-338, -320, -194, -108]}}, "conductivity_over_relaxation_time_1e18_per_ohm_m_s": {"300 K": [0.11, 1.1, 7.1, null], "600 K": [0.099, 0.89, 6.5, 35], "900 K": [0.26, 0.75, 5.7, 32]}, "conductivity_over_relaxation_time_by_axis_1e18_per_ohm_m_s": {"a": {"300 K": [0.16, 1.4, 9.8, null], "600 K": [0.14, 1.2, 9.0, 44], "900 K": [0.37, 1.0, 7.7, 41]}, "c": {"300 K": [0.03, 0.29, 1.8, null], "600 K": [0.027, 0.25, 1.6, 18], "900 K": [0.047, 0.2, 1.6, 14]}}, "undoped_seebeck_coefficient_microvolt_per_K": {"300 K": 191, "600 K": 112, "900 K": 81}, "undoped_seebeck_coefficient_with_scattering_by_density_of_states_microvolt_per_K": {"300 K": 231, "600 K": 142, "900 K": 128}, "undoped_seebeck_coefficient_by_axis_microvolt_per_K": {"a": {"300 K": 222, "600 K": 134, "900 K": 98}, "c": {"300 K": -410, "600 K": -352, "900 K": -271}}, "undoped_conductivity_over_relaxation_time_1e18_per_ohm_m_s": {"300 K": 0.00019, "600 K": 0.038, "900 K": 0.27}, "undoped_conductivity_over_relaxation_time_by_axis_1e18_per_ohm_m_s": {"a": {"300 K": 0.00027, "600 K": 0.054, "900 K": 0.39}, "c": {"300 K": 2.8e-05, "600 K": 0.0052, "900 K": 0.037}}, "undoped_carriers_of_each_sign_per_cm3": {"300 K": 660000000000000.0, "600 K": 1.6e+17, "900 K": 1.4e+18}, "fermi_level_above_the_conduction_band_bottom_eV": {"300 K": [-0.03, 0.05, 0.22, null], "600 K": [-0.13, 0.0, 0.19, 0.48], "900 K": [-0.2, -0.07, 0.15, 0.45]}, "conductivity_mass_in_electron_masses": {"300 K": [0.25, 0.27, 0.39, null], "600 K": [0.3, 0.32, 0.43, 0.8], "900 K": [0.38, 0.39, 0.5, 0.87]}, "seebeck_mass_in_electron_masses": {"300 K": [0.27, 0.28, 0.31, null], "600 K": [0.3, 0.31, 0.38, 1.4], "900 K": [0.38, 0.39, 0.5, 1.3]}, "highest_power_factor_over_relaxation_time_1e10_W_per_m_K2_s": {"300 K": 7.6, "600 K": 22, "900 K": 39}, "doping_at_that_power_factor_per_cm3": {"300 K": 8e+20, "600 K": 1e+21, "900 K": 1e+21}, "seebeck_coefficient_at_that_power_factor_microvolt_per_K": {"300 K": -49, "600 K": -79, "900 K": -110}, "with_a_coefficient_of_at_least_100_microvolt_per_K": {"highest_power_factor_over_relaxation_time_1e10_W_per_m_K2_s": {"300 K": 2.4, "600 K": null}, "doping_at_that_power_factor_per_cm3": {"300 K": 1e+19, "600 K": null}, "seebeck_coefficient_at_that_power_factor_microvolt_per_K": {"300 K": -138, "600 K": null}}, "gap_of_these_bands_eV": 0.44}, "structure": {"cell": {"a": 5.183, "c": 12.556}, "sites": [["Ba", "1a", 0, 0, 0], ["Ba", "2e", 0, 0.5, 0.5], ["Ba", "2h", 0.5, 0.5, 0.2504], ["Bi", "2g", 0, 0, 0.2909], ["O", "1d", 0.5, 0.5, 0.5], ["Se", "1c", 0.5, 0.5, 0]], "relaxed_in": "r²SCAN+rVV10", "starting_structure": "a calculated one from the Alexandria database"}, "ground_state": {"method": "r²SCAN+rVV10", "program": "dft", "energy_above_hull_meV_per_atom": 53, "magnetic_order": "none"}, "notes_on_the_results": {"notes": ["The bands are r²SCAN's, corrected by a fit to HSE06's own levels at 54 k-points. Near the edges the fit misses a point that is left out of it by about 22 meV, on average.", "The bands have a gap of 0.44 eV, against a gap of 0.28 eV in r²SCAN with spin–orbit coupling.", "The sums count the calculated bands' states within 1.2 eV of the band edges, with BoltzTraP2's limit on the Fermi function's argument (fd._FD_XMAX) set to 60. For the second set, our script finds the mean squared velocity at each energy in bins of 0.005 meV, on up to eight randomly shifted k-meshes.", "BoltzTraP2 interpolated the bands from 176 k-points that symmetry leaves distinct, and misses further points near the edges by about 2 meV. The crystal's lattice planes lie up to 12.6 Å apart, so each k-point near a band edge was put on a line of 16 across the zone, at right angles to those planes. As a check, the sums were repeated with lines of half as many, and with a Fourier series that is smoother from one line to the next, each time with other random shifts. That changes the given tables of Seebeck coefficients and conductivities by 5% or less, with a coefficient's size taken as at least 86 μV/K and at most 500. Any that it changes by over 5%, or doesn't give, is null, as is an axis's coefficient wherever its conductivity is. So is any mass or power factor that rests on one, or itself changes by over 10%, or whose best doping isn't settled.", "The undoped crystal's own electrons and holes change the coefficient by 10 μV/K or more up to 10¹⁸ per cm³ at 600 K and up to 10¹⁹ at 900 K, and the second set's often at heavier doping and lower temperature too. Those values hang on the gap, and on giving electrons and holes the same relaxation time.", "A null Seebeck coefficient at one doping is where the Fermi level would lie over 0.5 eV beyond the gap, which wasn't calculated.", "The highest power factor is sought among the dopings of 10¹⁷ to 10²¹ per cm³ that give the coefficient the carriers' own sign, and leave the Fermi level within 0.5 eV of the gap. At 600 and 900 K it is still rising at one of those limits. At 300 and 600 K its coefficient is under 100 μV/K in size, so the carriers' own conduction of heat would leave a poor thermoelectric."]}, "run_times": {"this_property": ["r²SCAN single point, 2 runs (9 atoms): 12 s (32 k-points) and 20 s (100 k-points) on 4 vCPUs (Intel Xeon).", "r²SCAN single point with band energies, 2 runs (9 atoms, 72 k-points): 21 s (bands at 3 k-points) and 39 s (bands at 63 k-points) on 4 vCPUs (Intel Xeon).", "r²SCAN+SOC single point with band energies, 5 runs (9 atoms, 64 k-points): from 6 s (bands at 9 k-points) to 39 s (bands at 39 k-points) on 16 vCPUs, summing to 89 s.", "Gaussian-process model of a hybrid's correction to the bands, 5 runs: 1 s each on 4 vCPUs (AMD EPYC), summing to 5 s.", "HSE06+SOC single point with band energies, 4 runs (9 atoms, 16 k-points, light settings): from 1.9 min (bands at 6 k-points) to 3.2 min (bands at 12 k-points) on 16 vCPUs (Intel Xeon), summing to 10 min.", "r²SCAN+SOC single point with band energies (9 atoms, 64 k-points, bands at 130 k-points): 57 s on 16 vCPUs (Intel Xeon).", "BoltzTraP2, band interpolation and Boltzmann transport, 3 runs (9 atoms, 11 bands): from 11 s (176 irreducible k-points) to 12 s (107 irreducible k-points) on 4 vCPUs (Intel Xeon), summing to 34 s.", "Together these used 3.5 vCPU-hours."]}}